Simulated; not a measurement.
{"fragment": "MoBr2", "formula": "MoBr2", "face": "β-Mo₂N(001)", "about": "Part of a network of reactions for the thermal atomic layer deposition of Mo2N on itself. The slab was cut from the crystal at rev-vdW-DF2's lattice (a = 4.244, c = 7.987 Å), and is 10.3 Å thick, with its lowest 67% of atoms held and Mo and N outermost. In rev-vdW-DF2 it had the lowest surface energy of 12 endings with the film's own formula, of 8 low-index faces that aren't polar, each in its smallest cell. In rev-vdW-DF2's tests of this slab with Cl, CO and an adatom, a finer k-mesh than the energies' moved an energy of adsorption by up to 0.03 eV (1.3%), a wider cell (where the site was the same) by 0.01 eV (0.4%), and more held layers by 0.01 eV (0.6%), where the percentages are of those energies' mean size. In rev-vdW-DF2 3.5% of the bulk crystal's phonon modes are imaginary, down to 125i cm⁻¹, so it may distort, though this slab didn't. By that functional's static energies this ending would take up more N wherever the film is stable, so a lone fragment here binds to a face that would probably be partly covered. Vibrations are taken on a rigid slab, so by the reduced mass the stretch of a bond to one of its N, other than H's, can be a quarter or more too low. The film is taken to be this form of the crystal, though it may grow in another, or be amorphous.", "method": "Plane-wave PAW DFT. rev-vdW-DF2 made the structures and vibrations, from starts that learned potentials proposed, and r²SCAN+rVV10, optB88-vdW and RPBE are single points on those structures. optB88-vdW is close kin to rev-vdW-DF2, so their agreement shows little, and RPBE has no dispersion, so it binds large fragments too weakly. A star marks what is adsorbed. Each fragment is alone in its cell on a clean face, where a film that grows is crowded and rough. Energies are electronic, with no zero-point energy unless they say so. The slab is Mo72N36, with its lowest 72 atoms held, in a cell of 1.08 nm² by 25 Å, with a dipole correction. Its k-mesh is 2×2 shifted for structures and 3×3 shifted for energies, which are extrapolated from a Gaussian smearing of 0.2 eV. Each energy had a search for lower electronic states. rev-vdW-DF2's also tested for a magnet, and the other methods have spin only where it found one. Free molecules and solids were relaxed in rev-vdW-DF2 too, in cells and meshes of their own, and each method has one cutoff for them and the slab. Atoms count as bonded within 1.22 times the sum of their covalent radii plus 0.1 Å, and hollows of different stacking aren't told apart. Wavenumbers are with the slab held still, so by the reduced mass the stretch of a bond to one of its atoms is too low, by up to about half where that atom is much the lighter.", "search": "The learned potential PET-MAD relaxed 112 starts, which were made by docking it at random sites. It then tried 64 changes to the lowest. Another learned potential relaxed 144 more starts. DFT relaxed 5 of the proposed structures.", "known_errors": ["Against 9 binding energies of H, O and small molecules on Ru, Rh and Ir, derived from measurements, the mean absolute error was 0.33 eV (29% of the mean size) in rev-vdW-DF2, 0.49 (43%) in r²SCAN+rVV10, 0.33 (29%) in optB88-vdW and 0.29 (25%) in RPBE. In rev-vdW-DF2, all of them were too strong. RPBE's error is mostly that of NH₃ and two alkanes, which it binds too weakly or not at all. In rev-vdW-DF2, 7 differences between them of over 0.2 eV (0.61 on average) were 25% off, and 100% had the right sign. So rev-vdW-DF2 missed our pass mark (0.2 eV and 25%, with differences under 50% off and 85% right in sign). Trends between faces are barely tested. No measured case had a halogen, a precursor or a large ligand, or was on Mo or a compound.", "In all 26 whole reactions that were checked against tabulated enthalpies (of metal halides, carbonyls and RuO₄), all four methods put the way from the gaseous precursor to the film too far uphill, by a mean 1.6 to 1.9 eV a molecule (47% to 57% of the mean size). Their spread doesn't show this error, and how it's shared among the steps is unknown.", "A random 75 early fragments were searched again, about three times as hard and from another seed. In rev-vdW-DF2 that found a state over 0.1 eV lower (3% of a mean formation energy) in 6 of them, by at most 0.8 eV. The larger ones among them had had about 50 to 65 starts on PET-MAD, where later ones have 112."], "first_starts_that_became_something_else_on_PET-MAD": {"MoBr* + Br*": 18}, "formation_energy_eV": {"reaction": "Mo(solid) + 2 HBr(g) → MoBr2* + H2(g)", "rev-vdW-DF2": -2.83, "r²SCAN+rVV10": -3.13, "optB88-vdW": -3.06, "RPBE": -1.9, "range": "1.23 eV, 45% of their mean size (0.30 eV without RPBE)", "signs": "agree"}, "in_rev-vdW-DF2": {"bonded": "Mo to 4 Mo; Br to 1 Mo (×2)", "bonds_to_the_slab_Å": {"Mo1–Mo(s)": [2.27, 2.85, 2.85, 3.05], "Br2–Mo(s)": [2.66], "Br3–Mo(s)": [2.66]}, "own_bonds_Å": {"Mo1–Br2": 2.54, "Mo1–Br3": 2.53}, "bader_charge_e": -0.55, "bader_charges_e": {"Mo1": 0.47, "Br2": -0.51, "Br3": -0.51}, "work_function_eV": {"clean": 4.15, "with_it": 4.29}, "d_band_centre_of_the_bonded_atoms_when_clean_eV": -0.3, "largest_move_of_a_slab_atom_Å": 0.34, "wavenumbers_cm-1": "48 58 75 108 116 131 169 205 260", "poses_and_their_eV_above_it_on_the_structures_mesh": [["Mo to 4 Mo; Br to 1 Mo (×2)", 0.0], ["Mo to 5 Mo; Br to 1 Mo (×2)", 0.11], ["Mo to 4 Mo; Br to 1 Mo (×2)", 0.11], ["Mo to 3 Mo and 1 N; Br to 2 Mo; Br to 1 Mo", 0.21]], "structure_Å": "Mo1 0.00 0.00 1.62; Br2 -1.86 1.54 2.41; Br3 1.53 -1.86 2.40; Mo(s) -1.71 -1.69 -0.25; Mo(s) 1.08 1.08 -0.06; Mo(s) -1.83 1.16 -0.23; Mo(s) 1.15 -1.83 -0.23"}, "run_times": ["a search for a fragment's poses with the learned potential PET-MAD (111 atoms): 627 s on 16 vCPUs (Intel Xeon).", "relaxations with a learned potential, and not DFT (111 atoms): 26 s on one shared H100.", "rev-vdW-DF2 relaxation of a slab, 6 runs (108 to 111 atoms): 56 to 388 s each on 16 vCPUs (AMD EPYC, Intel Xeon).", "rev-vdW-DF2 single point on a slab, with a search for lower electronic states, 3 runs (108 to 111 atoms): 35 to 473 s each on 16 vCPUs (AMD EPYC, Intel Xeon).", "r²SCAN+rVV10 single point on a slab, with a search for lower electronic states, 2 runs (108 to 111 atoms): 226 to 332 s each on 16 vCPUs (AMD EPYC, Intel Xeon).", "optB88-vdW single point on a slab, with a search for lower electronic states, 2 runs (108 to 111 atoms): 67 to 247 s each on 16 vCPUs (AMD EPYC, Intel Xeon).", "RPBE single point on a slab, with a search for lower electronic states, 2 runs (108 to 111 atoms): 72 to 180 s each on 16 vCPUs (AMD EPYC, Intel Xeon).", "rev-vdW-DF2 force constants of an adsorbate by finite differences in the DFT code (111 atoms): 512 s on 16 vCPUs (AMD EPYC)."]}